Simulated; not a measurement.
{"formula": "MgCoTeO6", "space_group": "P-31c", "property": "dielectric response", "method": {"name": "r²SCAN+U (U = 2.3 eV on Co) finite displacements for the vibrations and the Born charges, by forces and Berry phases, and HSE06 perturbation theory for the electronic permittivity, at 0 K, in its magnetic order and averaged over that order's domains", "program": "dft", "known_error": "In our tests of this method on magnetic insulators in which HSE06 gave a value, most of them with a U, the electronic permittivity was typically 5% from the measured one (12 crystals, whose mean errors reached 10%), and the static one typically 7% (15, many measured at room temperature, whose mean errors reached 21%)."}, "notes": ["Perturbation theory here doesn't take r²SCAN with spin, so the electronic permittivity is HSE06's, on the same structure.", "The indices and the reflectance, at normal incidence, hold well below the gap and above the vibrations, and the polarisability is by Clausius and Mossotti's relation. A single permittivity is a mean over directions, and the single index and the reflectance follow from the mean electronic permittivity. The principal indices are listed lowest first, and the birefringence is their spread.", "Tensors have x along a and y in the plane of a and b, and a Born tensor is that of the atom at its site's listed position, with a row for each direction of the field.", "The listed frequencies are harmonic, at Γ and transverse, with each degenerate set given once. Stability away from Γ wasn't calculated.", "The values leave out spin–orbit coupling.", "The remaining notes are on the crystal's structure and ground state.", "In our tests on oxides, the gap in r²SCAN with a U missed measured ones by 0.5 eV on average, and was about as often too wide as too narrow.", "r²SCAN+U can choose the wrong magnetic order, or give one to a crystal that really has none."], "caution": "Some of these results are doubtful; see the notes after them.", "structure": {"cell": {"a": 4.929, "c": 9.02}, "sites": [["Mg", "2b", 0, 0, 0], ["Co", "2c", "1/3", "2/3", 0.25], ["Te", "2d", "2/3", "1/3", 0.25], ["O", "12i", 0.0084, 0.3584, 0.1358]], "relaxed_in": "r²SCAN+U (U = 2.3 eV on Co)", "starting_structure": "a calculated one from the Alexandria database"}, "values": {"static_permittivity": 11.2, "electronic_permittivity": 4.79, "ionic_permittivity": 6.42, "refractive_index": 2.19, "principal_refractive_indices": [1.855, 2.337, 2.337], "birefringence": 0.482, "reflectance_below_the_gap": 0.139, "electronic_polarisability_Å3_per_formula_unit": 12.6, "static_permittivity_tensor": [[12.9, 0, 0], [0, 12.9, 0], [0, 0, 7.88]], "electronic_permittivity_tensor": [[5.46, 0, 0], [0, 5.46, 0], [0, 0, 3.44]], "born_charges_e": [{"site": "Mg", "mean": 2.59, "tensor": [[2.4, 0.29, 0], [-0.29, 2.4, 0], [0, 0, 2.96]]}, {"site": "Co", "mean": 3.27, "tensor": [[4.0, 0, 0], [0, 4.0, 0], [0, 0, 1.82]]}, {"site": "Te", "mean": 4.9, "tensor": [[6.13, 0, 0], [0, 6.13, 0], [0, 0, 2.45]]}, {"site": "O", "mean": -1.79, "tensor": [[-2.07, -0.59, 0], [-0.99, -2.11, -0.43], [0.04, -0.47, -1.21]]}], "infrared_active_frequencies_cm-1": [203, 225, 241, 255, 270, 323, 339, 404, 450, 538, 574, 628, 641, 706], "permittivity_that_each_adds": [0.27, 0.02, 0.05, 0.75, 0.81, 0.16, 0.8, 0.02, 2.2, 0.81, 0.08, 0.12, 0.21, 0.12], "other_optical_frequencies_cm-1": [87, 137, 209, 279, 325, 330, 353, 403, 416, 424, 466, 536, 568, 610, 618, 622, 696, 708, 709, 712], "highest_polar_longitudinal_frequency_cm-1": 749}, "ground_state": {"method": "r²SCAN+U", "program": "dft", "energy_above_hull_meV_per_atom": 46, "magnetic_order": "antiferromagnetic"}, "notes_on_the_results": {"notes": ["Of the 6.42 that the ions add to the mean permittivity, 2.20 comes from the vibration at 450 cm⁻¹ (kinetic energy 86% O), 0.81 from that at 270 cm⁻¹ (86% Mg) and 0.81 from that at 538 cm⁻¹ (93% O). The lowest vibration that adds 0.1 or more is at 203 cm⁻¹ (37% Te, 37% Co and 24% O), and adds 0.27. The polar vibrations' mean frequency, weighted by what each adds and taken over inverse squares, is 344 cm⁻¹.", "The lowest optical vibration's kinetic energy is 50% Te, 31% O and 20% Co, and the highest one's 76% O, 14% Co and 10% Te.", "Where the gap without exact exchange is narrow or closed, as it is here, HSE06's electronic permittivity can be far off.", "The structure's symmetry forbids piezoelectricity.", "For comparison, the crystal was relaxed again and calculated wholly in PBEsol, with a U of 3.32 eV on Co. Its volume there is 0.1% larger. Its gap on the k-mesh is then 0.76 eV. That gives a mean electronic permittivity of 7.19 and a static one of 15.8, with the lowest vibration at 83 cm⁻¹. That relaxation, and any run in PBEsol with phonons or Berry phases, count in this record's times, but not in its values."]}, "run_times": {"this_property": ["r²SCAN+U finite-difference Γ-point phonons with their ground state (36 atoms, 60 k-points, spin-polarised): 27 min on 16 vCPUs (AMD EPYC).", "r²SCAN+U single point with Berry-phase polarisation, 28 runs (36 atoms, 160 k-points, spin-polarised): 37 s to 3.1 min each on 16 vCPUs, summing to 68 min.", "HSE06 single point (36 atoms, 24 k-points, spin-polarised): 19 min on 16 vCPUs (AMD EPYC).", "HSE06 DFPT permittivity and Born charges with their ground state (36 atoms, 24 k-points, further k-points of its own for the field's response, spin-polarised): 21 min on 32 vCPUs (AMD EPYC).", "PBEsol+U single point, 2 runs (36 atoms, 24 k-points, spin-polarised): 20 to 27 s each on 4 vCPUs (AMD EPYC).", "PBEsol+U single point, 2 runs (36 atoms, spin-polarised): 28 s (96 k-points) and 32 s (128 k-points) on 16 vCPUs (AMD EPYC).", "PBEsol+U search for the lowest filling of the orbitals (36 atoms, 12 k-points, spin-polarised, light settings): 2.6 min on 4 vCPUs (AMD EPYC).", "PBEsol+U relaxation (36 atoms, 54 k-points, spin-polarised, 6 steps): 26 s on 16 vCPUs (AMD EPYC).", "PBEsol+U single point with band energies, 2 runs (36 atoms, 96 k-points, spin-polarised): 31 s (bands at 24 k-points) and 46 s (bands at 118 k-points) on 16 vCPUs (AMD EPYC).", "PBEsol+U DFPT Γ-point phonons, permittivity and Born charges with their ground state (36 atoms, 96 k-points, further k-points of its own for the field's response, spin-polarised): 19 min on 16 vCPUs (AMD EPYC).", "Together these used 48 vCPU-hours."]}}